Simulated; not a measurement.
{"formula": "ZnInAlO4", "space_group": "Cmcm", "property": "point defect", "of": {"defect": "Sc on Zn's site"}, "method": {"name": "r²SCAN supercell at one k-point, searched from several starting structures in PBEsol, relaxed in VASP, given its energies by single points in our DFT code, corrected for its size, and set against HSE06's band edges", "program": "VASP 6.6.1 for the supercells' structures, with our DFT code for their energies, our DFT code for the band edges and the permittivity, and pydefect 0.10.1 for the correction", "known_error": "Twenty donors' levels were 0.15 eV from measured ones on average, but the seven deeper than 0.1 eV were 0.4 off and the worst 1.4; formation energies were 0.5 eV off for Schottky and Frenkel pairs, nearly all in halides, and a like calculation of neutral oxygen vacancies was 0.8 eV off. All those tests but the oxygen vacancies' had VASP's energies for the supercells, and not our DFT code's. The cells weren't relaxed again in our DFT code, which would usually change the energies only slightly."}, "notes": ["Charges from +1 to −1 were calculated, in a supercell of 84 atoms whose images lie 9.7 Å apart. There, at one mean-value k-point, away from Γ, VASP relaxed eleven defect structures with PBEsol, and then, with r²SCAN, the best at each charge that the defect held. A relaxation stops, often at its first step in the second functional, once it is predicted to gain under 4 meV more in the first or 8 meV in the second, and that gain is counted. One that runs out of steps may have up to 50 meV left. The size correction (after Kumagai and Oba) uses a static permittivity of 8.0 to 18.5 by axis.", "The remaining notes are on the crystal's structure and ground state.", "The gap of an oxide of Zn, Cd, In or tetravalent Sn in r²SCAN is often half the real one."], "caution": "Some of these results are doubtful; see the notes after them.", "structure": {"cell": {"a": 5.771, "b": 8.797, "c": 6.348}, "sites": [["Zn", "4c", 0, 0.3353, 0.25], ["In", "4a", 0, 0, 0], ["Al", "4c", 0, 0.6494, 0.25], ["O", "8f", 0, 0.2409, 0.5213], ["O", "8g", 0.2355, 0.5143, 0.25]], "relaxed_in": "r²SCAN", "starting_structure": "a calculated one from the Alexandria database"}, "values": {"host_band_gap_eV": 3.33, "stable_charges": [1, 0], "further_charges_may_be_stable": true, "transition_levels": [{"charges": "+1/0", "above_valence_band_eV": 3.3, "below_conduction_band_eV": 0.03, "kind": "shallow donor"}], "formation_energy_with_fermi_level_at_valence_band_top_eV": {"+1": -1.85, "0": 1.45}, "formation_energy_with_fermi_level_in_mid_gap_eV": -0.19, "growth_for_these_energies": {"favours_the_defect": "most", "chemical_potentials_from_elements_at_0_K_eV": {"Sc": -5.04, "Zn": -0.21}, "in_equilibrium_with": ["the phases into which the crystal would decompose, in its place", "solid In₂O₃ from the Materials Project", "solid ZnO from the Materials Project", "solid InO from Alexandria", "solid Sc₂O₃ from the Materials Project"]}}, "ground_state": {"method": "r²SCAN", "program": "our DFT code", "energy_above_hull_meV_per_atom": 92, "magnetic_order": "none"}, "notes_on_the_results": {"notes": ["Aligned by the mean electrostatic potential, HSE06's valence-band top lies 0.87 eV below r²SCAN's, and its conduction-band bottom 0.22 eV above r²SCAN's, whose gap is 2.24 eV with the supercell's settings. Unless it is said below, a deep level stays put while those edges move, so its depth changes by that edge's shift.", "The formation energies and levels are from single points in our DFT code with r²SCAN, at the same k-point, on the structures that VASP relaxed: the perfect cell's and the defect's at a charge of +1. The elements' energies are our DFT code's too, as the chemical potentials are. The structures, the spins, the orbitals that decide which states count and the band masses are VASP's. So are r²SCAN's own gap and band edges above.", "The level (+1/0) is shallow: no deeper state of its electron was found by a search that began in PBEsol, and a hydrogen-like model with a calculated band mass of 0.29 free-electron masses binds it by roughly 0.034 eV.", "At a charge of +1, it has 4 O at 1.98 to 2.16 Å, where Zn had 4 O at 1.91 to 2.08 Å, and lies 0.3 Å off the site.", "These energies put the crystal 92 meV per atom above its competing phases of other formulas, so it is taken as level with them, which narrows the chemical potentials' range or fixes them.", "Where Sc has a partly filled d or f shell, its levels are less sure, since r²SCAN misplaces such a shell. At a charge of −1 the extra electrons spread widely from each of the search's usual starting structures that settled in PBEsol, whose conduction band lies too low. So four distorted starting structures were relaxed again at a k-point where that band lies 0.95 eV higher. None gave a settled structure with those electrons localised in the gap. A DX centre isn't ruled out.", "O₂ is taken as no richer than at 1000 K and 1 bar, and all else is at 0 K. With the Fermi level less than 1.85 eV above the valence-band top its energy is below zero, so it would form until it had pushed the Fermi level back. No growth is in equilibrium with so unstable a crystal. Its own atoms' chemical potentials are on average 0.09 eV higher than those that are used, and one element's may be many times that, which would shift the formation energies, but not the levels.", "Only the nearest neighbours are listed, so longer bonds may be left out. HSE06 often makes so wide a gap too narrow, by a few tenths of an eV or, in the widest, by over 2 eV, so levels may lie further from one edge or both than is given, and one just inside the true gap may be missed. The edges' error also passes into the formation energies of charged states, and of those with a shallow or localised carrier."]}, "run_times": {"this_property": ["Our DFT code, r²SCAN single point, 3 runs: from 17 s (14 atoms, 60 k-points) to 45 s (84 atoms, 1 k-point, charged cell) on 4 vCPUs (Intel Xeon), summing to 89 s.", "Our DFT code, HSE06 single point (14 atoms, 64 k-points): 25 s on 16 vCPUs (AMD EPYC).", "Our DFT code, r²SCAN single point with band energies (14 atoms, 180 k-points, bands at 4 k-points): 10 s on 4 vCPUs (Intel Xeon 6975P-C).", "Our DFT code, r²SCAN DFPT Γ-point phonons, permittivity and Born charges with their ground state (14 atoms, 90 k-points, further k-points of its own for the field's response): 3.3 min on 4 vCPUs (Intel Xeon Platinum 8375C).", "pydefect, finite-size charge corrections, 14 runs: 2 to 3 s each on 4 vCPUs (AMD EPYC), summing to 32 s.", "Its runs, timed or not, include those on the perfect crystal, and any on an element, but not those behind its hull of competing phases."]}}